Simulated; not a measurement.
{"formula": "TiTaC", "space_group": "C2/m", "property": "plasma frequency and Fermi velocity", "method": {"name": "r²SCAN", "program": "The DFT code and BoltzTraP2 26.3.1", "known_error": "In our tests on 28 metals, its plasma frequencies missed the measured ones by 13% in the median and were mostly too high, most of all in the magnets Fe and FeSn, at 1.7 and 2.6 times the measured."}, "notes": ["BoltzTraP2 interpolated the bands from 783 irreducible k-points. The sums over the Fermi surface are at 300 K, without spin–orbit coupling. The plasma frequency is Drude's, unscreened. All electrons are taken to have one mean free path λ, which isn't calculated. Correlations that make electrons heavier are left out."], "values": {"plasma_frequency_eV": 4.21, "rms_fermi_velocity_1e5_m_per_s": 4.41, "resistivity_times_mean_free_path_1e-16_ohm_m2": 12.6, "lowest_plasma_frequency_eV": 3.4, "highest_plasma_frequency_eV": 5.24, "resistivity_times_mean_free_path_along_best_axis_1e-16_ohm_m2": 8.12, "resistivity_times_mean_free_path_along_worst_axis_1e-16_ohm_m2": 20.0}, "structure": {"cell": {"a": 11.559, "b": 3.117, "c": 5.265, "beta": 122.07}, "sites": [["Ti", "4i", 0.1285, 0, 0.4422], ["Ta", "4i", 0.3768, 0, 0.0647], ["C", "4i", 0.2485, 0, 0.2478]], "relaxed_in": "r²SCAN", "starting_structure": "a calculated one from the Alexandria database"}, "ground_state": {"method": "r²SCAN", "program": "dft", "energy_above_hull_meV_per_atom": 44, "magnetic_order": "none"}, "notes_on_the_results": {"notes": ["The plasma frequency is 5.24 eV along b, 3.76 at 8° from a and 3.40 at 8° from the normal to the ab plane, with a root mean square of 4.21. On their own k-mesh, these sums have 0.47 states per eV and atom at the Fermi level.", "The resistivity times λ is 8.12 × 10⁻¹⁶ Ω m² along b, 15.6 at 7° from a and 20.0 at 7° from the normal to the ab plane, with a harmonic mean of 12.6."]}, "run_times": {"this_property": ["r²SCAN single point with band energies (6 atoms, 648 k-points, bands at 257 k-points): 17 s on 4 vCPUs (AMD EPYC).", "r²SCAN single point with band energies, 2 runs (6 atoms, 648 k-points): 8 s (bands at 320 k-points) and 11 s (bands at 783 k-points) on 16 vCPUs (AMD EPYC).", "BoltzTraP2, band interpolation and Boltzmann transport, 2 runs (6 atoms): 4 s (3 bands, 257 irreducible k-points) and 6 s (4 bands, 783 irreducible k-points) on 4 vCPUs (AMD EPYC).", "Together these used 6.9 vCPU-minutes."]}}